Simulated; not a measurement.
{"formula": "La3ZnAlS7", "space_group": "P6_3", "property": "point defect", "of": {"defect": "interstitial H"}, "method": {"name": "r²SCAN supercell at one k-point, searched from several starting structures in PBEsol, corrected for its size, and set against HSE06's band edges", "program": "VASP 6.6.1, with our DFT code for the band edges and the permittivity, and pydefect 0.10.1 for the correction", "known_error": "Hydrogen's levels were 0.07 eV from measured ones on average in eight semiconductors, though in wide gaps it came out deep where a shallow state is also seen; formation energies were 0.5 eV off for Schottky and Frenkel pairs, nearly all in halides, and a like calculation of neutral oxygen vacancies was 0.8 eV off."}, "notes": ["Charges from +1 to −1 were calculated, in a supercell of 48 atoms whose images lie 10.3 Å apart. There, at one mean-value k-point, away from Γ, VASP relaxed eleven defect structures with PBEsol, and then, with r²SCAN, the best at each charge that the defect held. A relaxation stops, often at its first step in the second functional, once it is predicted to gain under 4 meV more in the first or 8 meV in the second, and that gain is counted. One that runs out of steps may have up to 50 meV left. The size correction (after Kumagai and Oba) uses a static permittivity of 14.9 to 16.4 by axis.", "Only its likeliest places were calculated, so a lower one may have been missed. Only the nearest neighbours are listed, so longer bonds may be left out. HSE06 often makes so wide a gap too narrow, by a few tenths of an eV or, in the widest, by over 2 eV, so levels may lie further from one edge or both than is given, and one just inside the true gap may be missed. The edges' error also passes into the formation energies of charged states, and of those with a shallow or localised carrier.", "The remaining notes are on the crystal's structure and ground state.", "The gap in r²SCAN is typically 20 to 30% too narrow, by our tests."], "caution": "Some of these results are doubtful; see the notes after them.", "structure": {"cell": {"a": 10.277, "c": 6.118}, "sites": [["La", "6c", 0.1377, 0.3752, 0], ["Zn", "2a", 0, 0, 0.0635], ["Al", "2b", "1/3", "2/3", 0.4189], ["S", "2b", "1/3", "2/3", 0.7827], ["S", "6c", 0.0927, 0.2486, 0.5334], ["S", "6c", 0.1037, 0.5831, 0.2723]], "relaxed_in": "r²SCAN", "starting_structure": "a calculated one from the Materials Project"}, "values": {"host_band_gap_eV": 3.31, "stable_charges": [1, -1], "transition_levels": [{"charges": "+1/-1", "above_valence_band_eV": 1.94, "below_conduction_band_eV": 1.37}], "formation_energy_with_fermi_level_at_valence_band_top_eV": {"+1": -0.19, "-1": 3.69}, "formation_energy_with_fermi_level_in_mid_gap_eV": 1.46, "growth_for_these_energies": {"favours_the_defect": "most", "chemical_potentials_from_elements_at_0_K_eV": {"H": -0.71}, "in_equilibrium_with": ["H₂ gas at 1000 K and 1 bar"]}}, "ground_state": {"method": "r²SCAN", "program": "our DFT code", "energy_above_hull_meV_per_atom": 7, "magnetic_order": "none"}, "notes_on_the_results": {"notes": ["Aligned by the mean electrostatic potential, HSE06's valence-band top lies 0.37 eV below r²SCAN's, and its conduction-band bottom 0.20 eV above r²SCAN's, whose gap is 2.73 eV with the supercell's settings. Unless it is said below, a deep level stays put while those edges move, so its depth changes by that edge's shift.", "The level (+1/−1) takes more than one electron at once (negative U), and there the charge 0 lies 0.72 eV higher with its electron self-trapped (and its self-interaction taken out).", "At a charge of +1, it has 1 S at 1.38 Å. At a charge of −1, it has 2 Zn at 1.59 to 1.65 Å.", "Much of the conduction-band bottom lies on La, whose 4f levels r²SCAN misplaces, so the defect's levels are less sure than usual.", "These further numbers aren't settled. The distortion that traps the electron costs 0.80 eV, so that its light would peak at 1.87 eV.", "With the Fermi level at the valence-band top, the formation energy is 2.47 eV at a charge of 0. By these runs that charge is never stable.", "H₂ is taken as no richer than at 1000 K and 1 bar, and all else is at 0 K. Steam and hydrogen's other gaseous compounds are counted only as solids at 0 K, so in a crystal that hydrogen reduces easily the true formation energy is higher. With the Fermi level less than 0.19 eV above the valence-band top its energy is below zero, so it would form until it had pushed the Fermi level back.", "The remaining notes are on the crystal's structure and ground state.", "The crystal's relaxation moved far from the starting structure."]}, "run_times": {"this_property": ["Our DFT code, r²SCAN single point (24 atoms, 36 k-points): 20 s on 4 vCPUs (AMD EPYC).", "Our DFT code, HSE06 single point with band energies (24 atoms, 36 k-points, bands at 4 k-points): 4.5 min on 32 vCPUs (AMD EPYC).", "Our DFT code, r²SCAN single point with band energies (24 atoms, 45 k-points, bands at 4 k-points): 27 s on 4 vCPUs (AMD EPYC).", "Our DFT code, r²SCAN DFPT Γ-point phonons, permittivity and Born charges with their ground state (24 atoms, 45 k-points, further k-points of its own for the field's response): 2.3 min on 16 vCPUs (AMD EPYC).", "pydefect, finite-size charge corrections, 17 runs: 3 to 4 s each on 4 vCPUs (AMD EPYC), summing to 52 s.", "Its runs, timed or not, include those on the perfect crystal, and any on an element, but not those behind its hull of competing phases."]}}